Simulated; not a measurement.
{"formula": "K2FePu3O12", "space_group": "C2/m", "property": "band gap", "method": {"name": "HSE06, without phonons or spin–orbit coupling", "program": "dft", "known_error": "We have no test on such magnets, and in our tests on four magnetic dioxides of actinides HSE06 missed the measured gap by 0.3 eV on average."}, "notes": ["Spin–orbit coupling, which is left out, splits a partly filled f shell, and may change this gap markedly.", "Coordinates of k are in the reciprocal axes of the conventional cell.", "The remaining notes are on the crystal's structure and ground state.", "A partly filled 5f shell has several states in r²SCAN, and a calculation can end in one that is up to 0.1 eV per atom above the lowest, with another gap and another ranking of the magnetic orders. An order of the 5f electrons can distort a crystal far more here than it really does: in our tests it strained a cubic one by 3.5%.", "r²SCAN puts the filled 5f levels of plutonium too high and the empty ones too low, so the real gap may be much wider than r²SCAN's, as it was by 1.5 to 2 eV in our tests of three dioxides.", "r²SCAN can choose the wrong magnetic order, or give one to a crystal that really has none."], "caution": "The crystal's structure or ground state is in some doubt; see the notes after the results.", "structure": {"cell": {"a": 12.44, "b": 7.781, "c": 7.427, "beta": 121.15}, "sites": [["K", "4i", 0.3191, 0, 0.4993], ["Fe", "2a", 0, 0, 0], ["Pu", "2c", 0, 0, 0.5], ["Pu", "4e", 0.25, 0.25, 0], ["O", "4i", 0.0539, 0, 0.2905], ["O", "4i", 0.3228, 0, 0.0808], ["O", "8j", 0.1283, 0.1823, 0.6615], ["O", "8j", 0.1293, 0.1824, 0.0665]], "relaxed_in": "r²SCAN", "starting_structure": "a calculated one from the Alexandria database"}, "values": {"band_gap_eV": 2.07, "gap_type": "direct", "valence_top_at": "zone-boundary point k = (1, 0, −0.5)", "conduction_bottom_at": "zone-boundary point k = (1, 0, −0.5)", "least_direct_gap_eV": 2.07, "band_gap_with_spin_orbit_eV": null}, "ground_state": {"method": "r²SCAN", "program": "dft", "energy_above_hull_meV_per_atom": 110, "band_gap_eV": 0.81, "band_gap_with_spin_orbit_eV": 0.63, "magnetic_order": "ferromagnetic"}, "notes_on_the_results": {"notes": ["Both edges belong to the majority spin.", "HSE06 with spin–orbit coupling isn't set up here for magnets. The change that the coupling makes in r²SCAN would leave a gap of 1.88 eV, but what it does to this partly filled shell there needn't hold in HSE06.", "The remaining notes are on the crystal's structure and ground state.", "The crystal's relaxation began in space group R-3m with 18 atoms in the primitive cell, and didn't keep that symmetry.", "The ground state's moments on plutonium are the spins alone, without the orbital moments that spin–orbit coupling brings. The real moments on plutonium, and their order, may be quite different, or they may vanish."]}, "run_times": {"this_property": ["HSE06 single point with band energies, 2 runs (18 atoms, 3×3×3 k-mesh, bands at 8 k-points, spin-polarised): 5.1 to 13 min each on 16 vCPUs.", "PBEsol+U single point, 2 runs (18 atoms, 2×2×2 k-mesh, spin-polarised): 20 to 29 s each on 4 vCPUs (Intel Xeon).", "PBEsol+U search for the lowest filling of the orbitals (18 atoms, 2×2×2 k-mesh, spin-polarised, light settings): 4.5 min on 4 vCPUs (Intel Xeon).", "Together these used 5.3 vCPU-hours."]}}